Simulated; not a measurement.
{"formula": "BaSrRhIn", "space_group": "R3m", "property": "electric field gradients and quadrupole couplings", "method": {"name": "r²SCAN+rVV10", "program": "dft", "known_error": "In our tests on 74 crystals, 83 quadrupole couplings of various elements lay typically 10% from the measured ones, and within 25% four times in five, though small ones can be far off."}, "notes": ["The gradients are for atoms at rest. Vzz is the tensor's principal value of largest size. A coupling is the size of eQVzz/h, for the isotope's tabulated quadrupole moment Q (Stone, IAEA, INDC(NDS)-0833, 2021).", "Spin–orbit coupling is left out, which can move the gradients at and beside In. In our tests it moved some heavy elements' by next to nothing, and Bi's in Bi₂Se₃ by over half."], "caution": "Some of these results are doubtful; see the notes after them.", "structure": {"cell": {"a": 4.597, "c": 24.989}, "sites": [["Ba", "3a", 0, 0, 0], ["Sr", "3a", 0, 0, 0.1703], ["Rh", "3a", 0, 0, 0.4204], ["In", "3a", 0, 0, 0.7563]], "relaxed_in": "r²SCAN+rVV10", "starting_structure": "a calculated one from the Alexandria database"}, "values": {"sites": {"Ba": {"Vzz_1e21_V_per_m2": -4.17, "asymmetry": 0.0, "isotope": "137Ba", "quadrupole_coupling_size_MHz": 23.8, "highest_NQR_line_MHz": 11.9}, "Sr": {"Vzz_1e21_V_per_m2": 0.13, "asymmetry": 0.0, "isotope": "87Sr", "quadrupole_coupling_size_MHz": 0.954, "highest_NQR_line_MHz": 0.159}, "Rh": {"Vzz_1e21_V_per_m2": 5.7, "asymmetry": 0.0}, "In": {"Vzz_1e21_V_per_m2": 17.9, "asymmetry": 0.0, "Vzz_axis": "along c", "isotope": "115In", "quadrupole_coupling_size_MHz": 334, "highest_NQR_line_MHz": 55.7}}}, "ground_state": {"method": "r²SCAN+rVV10", "program": "dft", "energy_above_hull_meV_per_atom": 91, "magnetic_order": "none"}, "notes_on_the_results": {"notes": ["By Löwdin's projections, In's p orbital along the axis of Vzz holds 0.72 electrons, and the two across it 0.72 each on average. These counts move charge from anions to cations, so they compare only between sites with like neighbours, and to about 0.03 electron. In our tests an imbalance of under 0.2 electron followed the gradient poorly.", "At Ba, Sr and Rh, a coarser mesh of k-points may change the gradient by up to a quarter, or by 0.04 × 10²¹ V/m² where it is small."]}, "run_times": {"this_property": ["r²SCAN+rVV10 single point with electric field gradients, 2 runs (4 atoms): 9 s (2,916 k-points) and 27 s (6,912 k-points) on 16 vCPUs (AMD EPYC).", "r²SCAN+rVV10 single point (4 atoms, 1,728 k-points): 71 s on 4 vCPUs (Intel Xeon).", "Together these used 14 vCPU-minutes."]}}